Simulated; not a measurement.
{"series": "Core levels of the products of the adsorption of the compounds SiX4 on hydroxylated wurtzite ZnO(0001), with 5.6 bridging OH per nm²", "what_changes": "the ligands", "about": "These values are gathered from the members' own records, and the series may have further members that aren't given here. A pair of members is compared in the methods that have both. The methods disagree on it if two put it in opposite orders, each by more than any stated margin, and it's otherwise too close to tell if one is within that margin. Signs are counted likewise. A percentage is null where the mean size is within the margin. Agreement between methods doesn't show that they're right.", "quantities": [{"quantity": "Si 2p3/2 binding energy from the clean face's vacuum level, in eV", "methods_and_checks": ["Plane-wave PAW DFT in VASP 6.6.1, as the difference of total energies with and without a core hole, corrected on a surface for the hole's periodic images. Each functional takes the same structure, which r²SCAN+rVV10 in our DFT code relaxed, mostly from a learned potential's proposal. Each element's binding energies are tied to one measured line, so the functionals' agreement on their size shows little, and it's their changes between members that test them. The runs have a frozen core, and on our test molecules r²SCAN's 2p shifts of Al, Si, P and S were on average 6 to 7% larger than all-electron PySCF's, by up to 0.6 eV, and some metals' were off by as large a share or more. A small shift whose initial- and final-state parts nearly cancel can be off by a larger one. A member with unlike atoms of an element gives the sort that its note names. Unless the quantity names an element, that atom can be of another element from one member to the next, as the one that binds comes first. Outside metals each face has its own zero, its vacuum level, so a change of binding energy between faces includes that of their potentials, and spectra wouldn't show it as it stands. Members can differ in their site and coverage, and their own records have the known errors."], "members": [{"member": "SiH4", "note": "2p3/2 of Si in SiH3, bonded to 3 H, and to O of the surface; its own record has a doubt; its sort is unchecked against measurements", "r²SCAN": 103.88, "HSE06": 103.86, "PBEsol": 103.86}, {"member": "SiCl4", "note": "2p3/2 of Si in Cl3Si, bonded to 3 Cl, and to O of the surface; its own record has a doubt; its sort is unchecked against measurements", "r²SCAN": 106.48, "HSE06": 106.56, "PBEsol": 106.26}], "agreement": {"margin": 0.1, "all methods": {"on_each_member's_sign": {"agree": 2, "disagree": 0}, "on_each_pair's_order": {"agree": 1, "disagree": 0}}, "HSE06 against r²SCAN": {"on_each_member's_sign": {"agree": 2, "disagree": 0}, "on_each_pair's_order": {"agree": 1, "disagree": 0}, "mean_difference": 0.03, "mean_absolute_difference_as_percent_of_the_mean_size": 0.0, "mean_absolute_difference_in_changes_between_members_as_percent_of_their_mean_size": 3.8}, "PBEsol against r²SCAN": {"on_each_member's_sign": {"agree": 2, "disagree": 0}, "on_each_pair's_order": {"agree": 1, "disagree": 0}, "mean_difference": -0.12, "mean_absolute_difference_as_percent_of_the_mean_size": 0.1, "mean_absolute_difference_in_changes_between_members_as_percent_of_their_mean_size": 7.7}}}, {"quantity": "shift of the named atom's line from the free molecule's, in eV", "methods_and_checks": ["Plane-wave PAW DFT in VASP 6.6.1, as the difference of total energies with and without a core hole, corrected on a surface for the hole's periodic images. Each functional takes the same structure, which r²SCAN+rVV10 in our DFT code relaxed, mostly from a learned potential's proposal. Each element's binding energies are tied to one measured line, so the functionals' agreement on their size shows little, and it's their changes between members that test them. The runs have a frozen core, and on our test molecules r²SCAN's 2p shifts of Al, Si, P and S were on average 6 to 7% larger than all-electron PySCF's, by up to 0.6 eV, and some metals' were off by as large a share or more. A small shift whose initial- and final-state parts nearly cancel can be off by a larger one. A member with unlike atoms of an element gives the sort that its note names. Unless the quantity names an element, that atom can be of another element from one member to the next, as the one that binds comes first. Outside metals each face has its own zero, its vacuum level, so a change of binding energy between faces includes that of their potentials, and spectra wouldn't show it as it stands. Members can differ in their site and coverage, and their own records have the known errors."], "members": [{"member": "SiH4", "note": "2p3/2 of Si in SiH3, bonded to 3 H, and to O of the surface; counted from free SiH4's Si bonded to 4 H; its own record has a doubt; its sort is unchecked against measurements", "r²SCAN": -3.22, "HSE06": -3.24, "PBEsol": -3.24}, {"member": "SiCl4", "note": "2p3/2 of Si in Cl3Si, bonded to 3 Cl, and to O of the surface; counted from free SiCl4's Si bonded to 4 Cl; its own record has a doubt; its sort is unchecked against measurements", "r²SCAN": -3.72, "HSE06": -3.72, "PBEsol": -3.73}], "agreement": {"margin": 0.1, "all methods": {"on_each_member's_sign": {"agree": 2, "disagree": 0}, "on_each_pair's_order": {"agree": 1, "disagree": 0}}, "HSE06 against r²SCAN": {"on_each_member's_sign": {"agree": 2, "disagree": 0}, "on_each_pair's_order": {"agree": 1, "disagree": 0}, "mean_difference": -0.01, "mean_absolute_difference_as_percent_of_the_mean_size": 0.3, "mean_absolute_difference_in_changes_between_members_as_percent_of_their_mean_size": 4.0}, "PBEsol against r²SCAN": {"on_each_member's_sign": {"agree": 2, "disagree": 0}, "on_each_pair's_order": {"agree": 1, "disagree": 0}, "mean_difference": -0.015, "mean_absolute_difference_as_percent_of_the_mean_size": 0.4, "mean_absolute_difference_in_changes_between_members_as_percent_of_their_mean_size": 2.0}}}, {"quantity": "shift from the substrate's own line, of a surface atom that the species has changed, in eV", "methods_and_checks": ["Plane-wave PAW DFT in VASP 6.6.1, as the difference of total energies with and without a core hole, corrected on a surface for the hole's periodic images. Each functional takes the same structure, which r²SCAN+rVV10 in our DFT code relaxed, mostly from a learned potential's proposal. Each element's binding energies are tied to one measured line, so the functionals' agreement on their size shows little, and it's their changes between members that test them. The runs have a frozen core, and on our test molecules r²SCAN's 2p shifts of Al, Si, P and S were on average 6 to 7% larger than all-electron PySCF's, by up to 0.6 eV, and some metals' were off by as large a share or more. A small shift whose initial- and final-state parts nearly cancel can be off by a larger one. A member with unlike atoms of an element gives the sort that its note names. Unless the quantity names an element, that atom can be of another element from one member to the next, as the one that binds comes first. Outside metals each face has its own zero, its vacuum level, so a change of binding energy between faces includes that of their potentials, and spectra wouldn't show it as it stands. Members can differ in their site and coverage, and their own records have the known errors."], "members": [{"member": "SiH4", "note": "1s of surface O bonded to Zn, and to Si of the species; its own record has a doubt; its sort is unchecked against measurements. Its polar slab has a field that, by a PBEsol test of one ending, lowers the top's lines against the substrate's own by roughly 0.2 eV, which can be most of a shift.", "r²SCAN": 0.23, "HSE06": 0.26, "PBEsol": 0.16}, {"member": "SiCl4", "note": "2p3/2 of surface Zn bonded to 3 O, and to Cl of the species; its own record has a doubt; its sort is unchecked against measurements. Its polar slab has a field that, by a PBEsol test of one ending, lowers the top's lines against the substrate's own by roughly 0.2 eV, which can be most of a shift.", "r²SCAN": 0.05, "HSE06": 0.08, "PBEsol": 0.02}], "agreement": {"margin": 0.1, "all methods": {"on_each_member's_sign": {"agree": 1, "disagree": 0, "too_close_to_tell": 1}, "on_each_pair's_order": {"agree": 1, "disagree": 0}}, "HSE06 against r²SCAN": {"on_each_member's_sign": {"agree": 1, "disagree": 0, "too_close_to_tell": 1}, "on_each_pair's_order": {"agree": 1, "disagree": 0}, "mean_difference": 0.03, "mean_absolute_difference_as_percent_of_the_mean_size": 21.4, "mean_absolute_difference_in_changes_between_members_as_percent_of_their_mean_size": 0.0}, "PBEsol against r²SCAN": {"on_each_member's_sign": {"agree": 1, "disagree": 0, "too_close_to_tell": 1}, "on_each_pair's_order": {"agree": 1, "disagree": 0}, "mean_difference": -0.05, "mean_absolute_difference_as_percent_of_the_mean_size": 35.7, "mean_absolute_difference_in_changes_between_members_as_percent_of_their_mean_size": 22.2}}}]}